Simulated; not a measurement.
{"material": "amorphous SiO₂/largely crystalline HfO₂ with an oxide layer of Ba, at 3.6×10¹⁴ cations/cm²", "family": "thinner and thicker dipole layers between amorphous silica and largely crystalline hafnia", "design": {"dopant": "Ba", "codopant": null, "share": 50, "cations": 4}, "added_cations_1e14_per_cm2": {"Ba": 3.63}, "method": "Learned potentials made this structure. NEP89 quenched the two films, and PET-MAD relaxed them, and then, with every mass set to 25 u, melted the middle of the stack at 5000 K, held it at 3200 K for 4.5 ps, cooled it to 1400 K in 9 ps and then to 100 K, and relaxed it. r²SCAN at 500 eV (PAW, Γ point, dipole correction) then relaxed it for up to 12 steps, towards 0.12 eV/Å. Atoms tagged 0 stayed where the potentials put them, and those tagged 2 moved as one body. The undoped stacks' and crystalline oxides' values were calculated beforehand in the DFT code, with the same PAW files. A threshold shift is the vacuum step of a blank, which is the same stack with a layer of HfO₂, less this stack's. The blank's layer has as many cations as this one. What HSE06 adds to the blank is taken from a blank with eight. No cell was tested for whether bonds still join the silica to the hafnia.", "check_against_measurements": "At this dose the method failed its check. With La, Al and Y, mean shifts from the blank were 0.165 V off, where predicting no shift gives 0.166, though the three came out in the measured order. From the stack with no layer, which wasn't the check's zero, they were 0.05 V off. The measured values were interpolated or scaled from other doses, and the other elements and quantities are unchecked at this one. No measured shift was compared for Ba.", "limits": "There is no silicon channel, gate metal or fixed charge, and the layer was put at the interface by hand. The potentials have no explicit long-range electrostatics. PET-MAD's energies favour large dipoles more than r²SCAN's do, so it probably exaggerates differences between layers. The slab's free faces can set its gap. The melt's height is fixed by an assumed volume for each oxide, which the added thickness mostly repeats.", "note": "This is one small glass. Its step scatters from glass to glass by 0.6 to 1.2 V, depending on the layer, so only the mean of many is a prediction. A state's shares are as the DFT code divides it among the atoms, and another division would give other shares.", "zero_of_the_shifts": "The blank only adds HfO₂ to HfO₂, which should shift nothing, yet its vacuum step lies 0.21 ± 0.05 V from that of the stack with no layer, for an unknown cause. So the zero of these shifts is unsure by about that much, and those from the blank were mostly more negative than the measured ones.", "threshold_shift_of_all_cells_V": {"mean": -0.871, "standard_error": 0.087, "cells": 127, "mean_from_the_stack_with_no_layer": -0.658}, "r2SCAN": {"vacuum_step_hafnia_less_silica_eV": -0.564, "slab_gap_eV": 4.065, "highest_filled_state_shares": {"O": 0.95, "Si": 0.0, "Hf": 0.04, "Ba": 0.01}, "lowest_empty_state_shares": {"O": 0.57, "Si": 0.07, "Hf": 0.12, "Ba": 0.24}, "threshold_shift_V": -0.435, "largest_force_left_eV_per_angstrom": 0.038, "dopants": {"Ba": {"effective_coordination_number": 5.65, "oxygen_bond_angstrom": 2.727, "share_of_its_oxygens_on_Si": 0.37, "share_of_its_oxygens_on_Hf": 0.74}}, "Si_O_Si_bridges": 47, "oxygens_on_one_Si": 3, "O_O_bonds": 0}, "structure_from_the_learned_potentials": {"cell_angstrom": [10.5, 10.5, 28.0], "elements": "O O Si O O O O Si Si O O Si O O O Si O O Si Si Si O O Si O O O Si O O Si Si O O O O O Si Si O O O Si Si O O Si O O Si O O O O O O O O O Si O Si Si O O O O Si Si O O Si O Hf O Hf O Hf Hf O O Hf Hf O O O O Hf O O O O O O O Hf O Hf O Hf O Hf O O Hf O O Hf O O O Hf O Hf O O O O O Hf O O O Hf O O O O Hf Hf O Hf Hf Hf O O O Hf O O O O O Hf Ba Ba O O Ba O O Ba", "tags": "01110100010100111001001000001100110001001010111011101010000110101111011111221112112122221122211211111212211122222222111112111212122112122221122211111111", "positions_angstrom": [[2.293, 9.936, 7.14], [7.787, 0.559, 10.034], [4.962, 7.464, 12.009], [2.873, 5.309, 10.885], [10.026, 10.475, 7.345], [9.231, 6.724, 12.002], [7.614, 9.796, 6.036], [3.198, 8.731, 6.546], [0.568, 2.601, 8.613], [4.178, 1.273, 12.464], [9.346, 1.275, 5.248], [4.051, 10.418, 11.584], [1.461, 1.271, 8.621], [9.196, 4.045, 5.38], [5.987, 3.169, 12.185], [6.368, 6.608, 9.64], [6.536, 7.202, 12.569], [6.15, 9.936, 8.192], [1.002, 10.329, 8.04], [7.395, 2.784, 12.964], [3.392, 6.002, 7.422], [3.493, 7.612, 7.698], [8.111, 4.006, 13.743], [0.441, 7.893, 5.745], [5.853, 1.203, 6.23], [0.282, 7.858, 7.387], [1.754, 5.787, 7.488], [6.083, 5.442, 6.687], [7.493, 7.754, 10.125], [5.102, 0.15, 10.378], [0.398, 6.431, 8.197], [9.341, 2.633, 6.169], [7.083, 5.492, 10.66], [3.959, 2.991, 10.388], [2.081, 8.043, 5.474], [0.166, 2.857, 7.071], [4.703, 9.292, 6.064], [3.053, 4.188, 9.738], [6.062, 10.117, 6.576], [10.09, 9.16, 5.164], [4.814, 3.261, 14.907], [6.029, 2.026, 8.691], [2.744, 5.31, 12.612], [9.2, 10.286, 5.94], [0.878, 9.386, 9.348], [1.551, 3.712, 9.27], [0.964, 9.791, 10.897], [9.614, 5.577, 7.602], [10.258, 0.348, 11.233], [4.413, 2.81, 11.959], [9.765, 2.355, 9.57], [6.267, 6.156, 8.13], [3.923, 6.525, 12.862], [4.55, 5.86, 6.221], [2.465, 10.304, 11.232], [10.116, 6.56, 5.234], [7.469, 5.895, 5.914], [5.995, 3.833, 6.691], [8.076, 2.392, 7.149], [6.292, 0.554, 9.368], [4.491, 9.0, 12.284], [9.087, 5.544, 6.025], [9.072, 1.359, 10.658], [3.85, 4.76, 8.392], [0.727, 8.398, 11.716], [1.118, 5.926, 12.445], [4.997, 7.107, 10.403], [0.285, 6.868, 11.41], [6.465, 2.39, 7.173], [8.538, 2.203, 11.922], [0.335, 6.523, 9.815], [7.715, 6.792, 11.464], [6.485, 4.671, 19.152], [8.216, 0.378, 18.49], [4.626, 0.533, 20.826], [8.118, 1.795, 22.405], [0.539, 6.982, 16.696], [0.994, 5.954, 18.494], [3.084, 3.765, 15.691], [6.364, 2.946, 22.834], [4.436, 2.104, 17.238], [5.929, 8.79, 17.362], [9.865, 4.381, 21.303], [9.987, 4.412, 19.213], [4.626, 5.783, 20.821], [9.872, 0.505, 22.779], [1.115, 0.539, 20.822], [4.62, 7.043, 22.402], [7.378, 2.877, 16.454], [8.239, 5.384, 17.255], [9.874, 8.196, 22.832], [8.122, 8.511, 21.019], [4.623, 8.51, 21.014], [5.399, 7.783, 15.833], [5.857, 7.138, 18.608], [4.619, 1.795, 22.405], [6.471, 9.878, 19.265], [4.329, 5.748, 18.668], [9.158, 10.291, 16.715], [5.728, 1.582, 15.564], [6.538, 0.284, 17.009], [1.116, 1.796, 22.404], [7.981, 8.24, 17.578], [1.115, 3.263, 21.013], [1.118, 7.046, 22.399], [4.168, 9.863, 17.951], [3.37, 3.766, 12.759], [0.99, 2.881, 18.685], [6.375, 0.505, 22.777], [4.618, 3.257, 21.01], [2.868, 5.753, 22.765], [9.871, 9.633, 21.306], [8.114, 5.789, 20.822], [2.867, 4.376, 21.3], [8.116, 3.262, 21.015], [1.11, 5.786, 20.819], [2.285, 1.454, 18.508], [1.9, 2.106, 15.686], [2.769, 6.942, 18.489], [7.912, 6.584, 18.778], [1.162, 4.234, 17.154], [2.869, 8.193, 22.831], [2.666, 4.383, 19.228], [5.103, 0.993, 18.762], [9.566, 2.068, 18.235], [6.369, 5.754, 22.778], [9.916, 7.155, 18.959], [6.369, 8.195, 22.836], [2.783, 0.573, 16.709], [6.374, 9.629, 21.308], [8.126, 0.538, 20.824], [10.19, 8.756, 17.49], [7.968, 3.516, 18.192], [6.367, 4.38, 21.305], [1.384, 9.631, 16.66], [9.866, 2.947, 22.832], [2.869, 0.504, 22.773], [8.12, 7.043, 22.406], [2.868, 2.945, 22.83], [2.351, 5.169, 14.393], [6.869, 1.96, 18.977], [1.121, 8.513, 21.008], [9.865, 5.755, 22.775], [2.872, 9.629, 21.305], [9.594, 1.613, 15.247], [2.938, 7.701, 15.516], [9.804, 9.797, 19.186], [7.08, 1.552, 14.002], [6.321, 5.382, 15.234], [4.114, 5.132, 16.798], [4.227, 0.256, 15.334], [10.207, 5.357, 14.906]]}, "structure_after_r2SCAN": {"cell_angstrom": [10.5, 10.5, 28.0], "elements": "O O Si O O O O Si Si O O Si O O O Si O O Si Si Si O O Si O O O Si O O Si Si O O O O O Si Si O O O Si Si O O Si O O Si O O O O O O O O O Si O Si Si O O O O Si Si O O Si O Hf O Hf O Hf Hf O O Hf Hf O O O O Hf O O O O O O O Hf O Hf O Hf O Hf O O Hf O O Hf O O O Hf O Hf O O O O O Hf O O O Hf O O O O Hf Hf O Hf Hf Hf O O O Hf O O O O O Hf Ba Ba O O Ba O O Ba", "tags": "01110100010100111001001000001100110001001010111011101010000110101111011111221112112122221122211211111212211122222222111112111212122112122221122211111111", "positions_angstrom": [[2.293, 9.936, 7.14], [7.762, 0.554, 10.038], [4.974, 7.518, 11.964], [2.885, 5.359, 10.814], [10.026, 10.475, 7.345], [9.228, 6.748, 12.001], [7.614, 9.796, 6.036], [3.198, 8.731, 6.546], [0.568, 2.601, 8.613], [4.173, 1.313, 12.425], [9.346, 1.275, 5.248], [4.028, 10.452, 11.572], [1.461, 1.271, 8.621], [9.196, 4.045, 5.38], [5.93, 3.225, 11.972], [6.385, 6.636, 9.627], [6.546, 7.277, 12.528], [6.15, 9.936, 8.192], [1.002, 10.329, 8.04], [7.34, 2.936, 12.778], [3.392, 6.002, 7.422], [3.493, 7.612, 7.698], [8.004, 4.213, 13.49], [0.441, 7.893, 5.745], [5.853, 1.203, 6.23], [0.282, 7.858, 7.387], [1.754, 5.787, 7.488], [6.083, 5.442, 6.687], [7.539, 7.754, 10.089], [5.062, 0.154, 10.346], [0.398, 6.431, 8.197], [9.341, 2.633, 6.169], [7.07, 5.514, 10.655], [3.867, 2.952, 10.314], [2.081, 8.043, 5.474], [0.166, 2.857, 7.071], [4.703, 9.292, 6.064], [3.018, 4.198, 9.711], [6.062, 10.117, 6.576], [10.09, 9.16, 5.164], [4.815, 3.443, 14.66], [6.029, 2.026, 8.691], [2.743, 5.352, 12.547], [9.2, 10.286, 5.94], [0.879, 9.395, 9.347], [1.507, 3.744, 9.256], [0.94, 9.833, 10.889], [9.614, 5.577, 7.602], [10.229, 0.387, 11.211], [4.355, 2.84, 11.877], [9.74, 2.344, 9.51], [6.267, 6.156, 8.13], [3.959, 6.538, 12.778], [4.55, 5.86, 6.221], [2.431, 10.341, 11.25], [10.116, 6.56, 5.234], [7.469, 5.895, 5.914], [5.995, 3.833, 6.691], [8.076, 2.392, 7.149], [6.272, 0.556, 9.37], [4.469, 9.036, 12.264], [9.087, 5.544, 6.025], [9.044, 1.386, 10.616], [3.85, 4.76, 8.392], [0.671, 8.45, 11.709], [1.129, 5.973, 12.364], [5.02, 7.185, 10.354], [0.263, 6.915, 11.384], [6.465, 2.39, 7.173], [8.535, 2.315, 11.816], [0.308, 6.562, 9.799], [7.721, 6.807, 11.45], [6.459, 4.927, 18.887], [8.165, 0.613, 18.233], [4.58, 0.784, 20.561], [8.072, 2.046, 22.14], [0.462, 7.157, 16.439], [0.942, 6.163, 18.238], [3.116, 3.867, 15.572], [6.318, 3.197, 22.569], [4.361, 2.324, 16.96], [5.872, 9.012, 17.096], [9.819, 4.632, 21.038], [9.954, 4.638, 18.951], [4.58, 6.034, 20.556], [9.826, 0.756, 22.514], [1.069, 0.79, 20.557], [4.574, 7.294, 22.137], [7.376, 3.063, 16.216], [8.214, 5.595, 17.003], [9.828, 8.447, 22.567], [8.076, 8.762, 20.754], [4.577, 8.761, 20.749], [5.336, 7.985, 15.585], [5.798, 7.384, 18.351], [4.573, 2.046, 22.14], [6.418, 10.116, 19.004], [4.285, 5.996, 18.424], [9.099, 10.508, 16.458], [5.688, 1.75, 15.328], [6.49, 0.501, 16.772], [1.07, 2.047, 22.139], [7.921, 8.446, 17.295], [1.069, 3.514, 20.747], [1.072, 7.297, 22.134], [4.11, 10.084, 17.728], [3.272, 3.774, 12.645], [0.941, 3.081, 18.473], [6.329, 0.756, 22.512], [4.572, 3.508, 20.745], [2.822, 6.004, 22.499], [9.825, 9.884, 21.041], [8.068, 6.04, 20.557], [2.821, 4.627, 21.035], [8.07, 3.513, 20.749], [1.064, 6.037, 20.554], [2.248, 1.672, 18.248], [1.86, 2.253, 15.436], [2.715, 7.164, 18.182], [7.855, 6.804, 18.518], [1.138, 4.411, 16.924], [2.823, 8.444, 22.565], [2.628, 4.626, 18.974], [5.045, 1.221, 18.514], [9.522, 2.284, 18.006], [6.323, 6.004, 22.513], [9.858, 7.372, 18.702], [6.323, 8.446, 22.571], [2.722, 0.726, 16.469], [6.328, 9.88, 21.043], [8.081, 0.789, 20.558], [10.103, 8.953, 17.233], [7.935, 3.731, 17.948], [6.321, 4.631, 21.04], [1.317, 9.805, 16.384], [9.82, 3.198, 22.567], [2.823, 0.755, 22.508], [8.074, 7.294, 22.141], [2.822, 3.196, 22.565], [2.369, 5.267, 14.276], [6.799, 2.204, 18.721], [1.075, 8.764, 20.743], [9.819, 6.006, 22.509], [2.826, 9.88, 21.04], [9.607, 1.747, 14.959], [2.873, 7.833, 15.308], [9.742, 10.013, 18.918], [7.058, 1.698, 13.809], [6.3, 5.578, 15.038], [4.133, 5.312, 16.586], [4.193, 0.411, 15.119], [10.177, 5.444, 14.774]]}, "run_times": ["melt and quench of 2 cells with the learned potential PET-MAD, 64 runs (152 atoms): 2,449 to 5,325 s each on 4 vCPUs (AMD EPYC, Intel Xeon).", "r²SCAN relaxation, 127 runs (152 atoms): 85 to 1,193 s each on 16 vCPUs (AMD EPYC, Intel Xeon).", "HSE06 single point, 4 runs (152 atoms): 328 to 542 s each on 16 vCPUs (AMD EPYC)."]}